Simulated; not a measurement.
{"formula": "TiNiAl", "space_group": "P-62m", "property": "electric field gradients and quadrupole couplings", "method": {"name": "r²SCAN", "program": "our DFT code", "known_error": "In our tests on 74 crystals, 83 quadrupole couplings of various elements lay typically 10% from the measured ones, and within 25% four times in five, though small ones can be far off."}, "notes": ["The gradients are for atoms at rest. Vzz is the tensor's principal value of largest size. A coupling is the size of eQVzz/h, for the isotope's tabulated quadrupole moment Q (Stone, IAEA, INDC(NDS)-0833, 2021). A site's number counts its element's sites in the structure's order."], "caution": "Some of these results are doubtful; see the notes after them.", "structure": {"cell": {"a": 6.744, "c": 3.169}, "sites": [["Ti", "3f", 0.4004, 0, 0], ["Ni", "1a", 0, 0, 0], ["Ni", "2d", "1/3", "2/3", 0.5], ["Al", "3g", 0.738, 0, 0.5]], "relaxed_in": "r²SCAN", "starting_structure": "a calculated one from the Alexandria database"}, "values": {"sites": {"Ti": {"Vzz_1e21_V_per_m2": 1.67, "asymmetry": 0.54, "isotope": "49Ti", "quadrupole_coupling_size_MHz": 9.96, "highest_NQR_line_MHz": 2.07}, "Ni1": {"Vzz_1e21_V_per_m2": 1.91, "asymmetry": 0.0, "isotope": "61Ni", "quadrupole_coupling_size_MHz": 7.48, "highest_NQR_line_MHz": 3.74}, "Ni2": {"Vzz_1e21_V_per_m2": 3.54, "asymmetry": 0.0, "isotope": "61Ni", "quadrupole_coupling_size_MHz": 13.8, "highest_NQR_line_MHz": 6.92}, "Al": {"Vzz_1e21_V_per_m2": 1.18, "asymmetry": 0.12, "Vzz_axis": "along c", "isotope": "27Al", "quadrupole_coupling_size_MHz": 4.17, "highest_NQR_line_MHz": 1.25}}}, "ground_state": {"method": "r²SCAN", "program": "our DFT code", "energy_above_hull_meV_per_atom": 0, "magnetic_order": "none"}, "notes_on_the_results": {"notes": ["By Löwdin's projections, Al's p orbital along the axis of Vzz holds 0.83 electrons, and the two across it 0.93 each on average. These counts move charge from anions to cations, so they compare only between sites with like neighbours, and to about 0.03 electron. In our tests an imbalance of under 0.2 electron followed the gradient poorly.", "The gradient at Ni1 and Ni2 is less sure than the known error says. In our repeats of gradients over 0.3 × 10²¹ V/m² that passed our other checks, our DFT code's and VASP's sizes differed by over a quarter at 17 of 48 sites of Ni and 12 of 44 of Ir, against 4% of all others.", "At Ti, Ni1 and Ni2, a coarser mesh of k-points may change the gradient by up to a quarter, or by 0.04 × 10²¹ V/m² where it is small.", "The remaining notes are on the crystal's structure and ground state.", "Learned potentials relaxed some other structures of this formula and put them higher, and DFT didn't calculate them, so one may still be lower."]}, "run_times": {"this_property": ["Our DFT code, r²SCAN single point with electric field gradients (9 atoms, 3,744 k-points): 27 s on 16 vCPUs (AMD EPYC).", "Our DFT code, r²SCAN single point with electric field gradients (9 atoms, 2,000 k-points): 60 s on 4 vCPUs (AMD EPYC).", "Our DFT code, r²SCAN single point (9 atoms, 1,024 k-points): 48 s on 4 vCPUs (AMD EPYC).", "Together these used 14 vCPU-minutes."]}}